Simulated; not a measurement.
{"material": "RuAl(110) on KBr(001) (rock salt structure)", "family": "metal films on oxides and halides", "design": {"metal": "RuAl(110)", "substrate": "KBr(001)"}, "interface": "RuAl(110) on KBr(001) (rock salt structure)", "metal_structure": "caesium chloride", "model": "A clean film on a clean face, at 0 K. It is strained to a common cell with at least six of its atoms to a layer, and never to a smaller one or a multiple of that, even where the two lattices match, so it usually meets the face at many different sites. The work of adhesion is the work to part them, or twice the metal's surface energy if that is less. The contact angle follows from it by the Young–Dupré equation.", "method": "r²SCAN+rVV10 with PAW at 450 eV, in the DFT code. The learned potential PET-MAD searched for the face's reconstruction and the film's placing, and DFT relaxed the lowest that it found, with the ceramic's lower half held and the film's outer layers rigid. There is no dipole correction. Each material's crystal and surface energy, and an insulator's band edges, were calculated once beforehand, and aren't among this design's timed runs.", "check_against_measurements": {"summary": "The work of adhesion was compared with published wetting, mostly read at second hand (Harding 1970, Ogino 1973, Li 1992, Gladkikh 2015, and others). Nearly all is of liquid drops, whose works were divided by 0.78, the median ratio of the liquids' measured tensions to the calculated surface energies. On 46 pairs, changes were 0.73 J/m² off, against 0.84 for predicting none, but changes of substrate alone were no better than predicting none, and Fe, Co and Ni on silica came out about 1 J/m² too low. So the least change is supported only for a change of metal. A single contact angle, fitted to all pairs, does better, at 0.60. Pairs that reacted in the laboratory were left out, though some are allowed here, such as Ti on MgO. The angle was not scored, and the height and the barrier are unchecked. Three pairs that were found later, on Y₂O₃ and BaTiO₃, were missed by 0.4 to 0.6 J/m², and leave those figures nearly as they are. Only 16 of the listed crystals were compared, so the rest are unchecked, as are films of Sb, Bi and compounds.", "properties": {"work of adhesion": {"bar": "missed, with an error in a change of 0.73 J/m² where at most 0.45 was allowed, and 73% of signs right where 80% were needed", "least_change_taken_as_resolved": "0.8 J/m²"}}, "failed": {"a work of adhesion's change between two substrates": "an error in a change of 0.68 J/m², against a bar of 0.45 and 0.60 for predicting no change"}}, "warnings": ["The film is perfectly ordered, and none of its elements is let gather at a face. Its contact angle is only formal."], "work_of_adhesion_J_per_m2": 0.46, "work_to_part_J_per_m2": 0.46, "work_to_part_before_sides_relax_J_per_m2": 0.57, "work_to_part_by_PET_MAD_J_per_m2": 0.2, "given_back_as_sides_relax_J_per_m2": {"film": 0.06, "ceramic": 0.04}, "contact_angle_degrees": 146, "metal_surface_energy_J_per_m2": 2.7, "ceramic_surface_energy_mean_of_both_faces_J_per_m2": 0.19, "first_layer_above_highest_ceramic_atom_angstrom": 2.93, "first_layer_to_nearest_ceramic_atom": {"Al–Br": {"least_angstrom": 3.32, "mean_angstrom": 3.57, "film_atoms": 10, "film_atoms_near_the_least": 8, "near_means_within_angstrom": 0.35}, "Al–K": {"least_angstrom": 3.32, "mean_angstrom": 3.7, "film_atoms": 10, "film_atoms_near_the_least": 4, "near_means_within_angstrom": 0.35}, "Ru–Br": {"least_angstrom": 2.9, "mean_angstrom": 3.41, "film_atoms": 10, "film_atoms_near_the_least": 6, "near_means_within_angstrom": 0.35}, "Ru–K": {"least_angstrom": 3.12, "mean_angstrom": 3.6, "film_atoms": 10, "film_atoms_near_the_least": 3, "near_means_within_angstrom": 0.35}}, "in_the_top_angstrom_of_a_cell_of_the_bare_face": "1 Br and 1 K", "area_angstrom2": 128.2, "film_principal_strains": [0.0415, -0.0181], "angle_as_laid_between_film_shortest_in_plane_bond_and_face_shortest_repeat_degrees": 10.3, "k_mesh": [3, 2, 1], "electron_barrier_with_HSE06_edges_eV": 2.02, "ceramic_HSE06_gap_on_its_mesh_eV": 5.69, "barrier_range_over_the_middle_atoms_eV": 0.07, "barrier_definition": "The bulk's HSE06 conduction edge, lined up on the electrostatic potential at the slab's middle atoms, less the slab's r²SCAN+rVV10 Fermi level. The range is the span of those atoms' line-ups. That span is between single sites of a thin, relaxed slab, and isn't the mean's error. In 173 test designs the innermost atoms alone moved the mean by at most about 0.25 eV.", "bulk_HSE06_and_r2SCAN_edges_seconds_on_16_CPUs": 6, "crystals": ["KBr is indexed in Fm-3m, with a = 6.537 Å, as DFT relaxed it. It started from the Crystallography Open Database's entry 9008650, which PET-MAD relaxed first.", "RuAl is indexed in Pm-3m, with a = 2.977 Å, as DFT relaxed it. It started from the Crystallography Open Database's entry 1527371, which PET-MAD relaxed first."], "structure_relaxed_by_PET_MAD": {"cell_angstrom": [[4.622, 9.244, 0.0], [-9.244, 9.244, 0.0], [0.0, 0.0, 26.908]], "elements": ["Br", "Br", "Br", "Br", "Br", "Br", "K", "K", "K", "K", "K", "K", "Br", "Br", "Br", "Br", "Br", "Br", "K", "K", "K", "K", "K", "K", "Br", "Br", "Br", "Br", "Br", "Br", "K", "K", "K", "K", "K", "K", "Al", "Al", "Al", "Al", "Al", "Al", "Al", "Al", "Al", "Al", "Ru", "Ru", "Ru", "Ru", "Ru", "Ru", "Ru", "Ru", "Ru", "Ru", "Al", "Al", "Al", "Al", "Al", "Al", "Al", "Al", "Al", "Al", "Ru", "Ru", "Ru", "Ru", "Ru", "Ru", "Ru", "Ru", "Ru", "Ru", "Al", "Al", "Al", "Al", "Al", "Al", "Al", "Al", "Al", "Al", "Ru", "Ru", "Ru", "Ru", "Ru", "Ru", "Ru", "Ru", "Ru", "Ru", "Al", "Al", "Al", "Al", "Al", "Al", "Al", "Al", "Al", "Al", "Ru", "Ru", "Ru", "Ru", "Ru", "Ru", "Ru", "Ru", "Ru", "Ru"], "positions_angstrom": [[-2.311, 6.929, 5.5], [-2.311, 11.551, 5.5], [-2.311, 16.173, 5.5], [-6.933, 11.551, 5.5], [2.312, 6.929, 5.5], [2.312, 11.551, 5.5], [0.002, 13.861, 5.517], [-4.62, 9.239, 5.517], [-4.62, 13.861, 5.517], [-4.62, 18.483, 5.517], [0.002, 4.617, 5.517], [0.002, 9.239, 5.517], [-4.622, 4.622, 8.8], [-4.622, 9.244, 8.8], [-4.622, 13.866, 8.8], [0.0, 0.0, 8.8], [0.0, 4.622, 8.8], [0.0, 9.244, 8.8], [-2.311, 6.933, 8.8], [-2.311, 11.555, 8.8], [-6.933, 6.933, 8.8], [-6.933, 11.555, 8.8], [2.311, 6.933, 8.8], [-2.311, 2.311, 8.8], [-2.513, 6.886, 12.263], [-1.981, 11.383, 12.241], [-2.629, 16.385, 12.228], [-6.746, 11.658, 12.267], [2.352, 6.639, 12.245], [2.27, 11.879, 12.256], [-4.821, 4.759, 12.008], [-4.628, 9.269, 12.118], [-4.412, 13.759, 12.012], [-9.369, 9.444, 12.086], [-0.007, 4.644, 12.005], [0.123, 9.057, 12.098], [2.545, 18.086, 15.232], [0.24, 13.463, 15.254], [1.087, 20.872, 15.224], [-1.114, 16.206, 15.224], [-4.886, 14.366, 15.253], [-2.572, 18.99, 15.23], [-6.19, 17.163, 15.221], [-3.928, 21.815, 15.231], [1.537, 10.674, 15.22], [3.905, 15.263, 15.227], [0.47, 8.366, 15.201], [2.79, 12.912, 15.02], [-1.004, 11.189, 15.029], [1.386, 15.782, 14.989], [-2.323, 13.918, 15.183], [-0.014, 18.538, 15.213], [-3.647, 16.646, 15.032], [-1.41, 21.296, 14.987], [-5.12, 19.473, 15.198], [-2.813, 24.168, 15.014], [-0.269, 9.788, 17.197], [2.076, 14.375, 17.148], [-1.632, 12.514, 17.201], [0.71, 17.115, 17.204], [-3.014, 15.322, 17.202], [-0.736, 19.965, 17.202], [-4.382, 18.05, 17.196], [-2.1, 22.705, 17.147], [-5.811, 20.88, 17.207], [-3.457, 25.444, 17.207], [3.234, 16.687, 17.238], [0.9, 12.066, 17.236], [1.817, 19.465, 17.242], [-0.457, 14.838, 17.246], [-4.189, 12.997, 17.247], [-1.844, 17.615, 17.242], [-5.546, 15.769, 17.235], [-3.258, 20.392, 17.238], [-6.947, 18.54, 17.247], [-4.633, 23.163, 17.236], [2.531, 18.078, 19.302], [0.22, 13.456, 19.302], [1.145, 20.852, 19.302], [-1.166, 16.23, 19.302], [-4.864, 14.381, 19.302], [-2.553, 19.003, 19.302], [-6.251, 17.154, 19.302], [-3.94, 21.776, 19.302], [1.607, 10.683, 19.302], [3.918, 15.305, 19.302], [0.451, 8.372, 19.302], [2.762, 12.994, 19.302], [-0.935, 11.145, 19.302], [1.376, 15.767, 19.302], [-2.322, 13.918, 19.302], [-0.011, 18.54, 19.302], [-3.708, 16.692, 19.302], [-1.397, 21.314, 19.302], [-5.095, 19.465, 19.302], [-2.784, 24.087, 19.302], [-0.242, 9.759, 21.408], [2.069, 14.381, 21.408], [-1.628, 12.532, 21.408], [0.682, 17.154, 21.408], [-3.015, 15.305, 21.408], [-0.704, 19.927, 21.408], [-4.402, 18.078, 21.408], [-2.091, 22.7, 21.408], [-5.788, 20.852, 21.408], [-3.477, 25.474, 21.408], [3.225, 16.692, 21.408], [0.914, 12.07, 21.408], [1.838, 19.465, 21.408], [-0.473, 14.843, 21.408], [-4.171, 12.994, 21.408], [-1.86, 17.616, 21.408], [-5.557, 15.767, 21.408], [-3.246, 20.389, 21.408], [-6.944, 18.54, 21.408], [-4.633, 23.163, 21.408]]}, "structure_relaxed_by_DFT": {"cell_angstrom": [[4.622, 9.244, 0.0], [-9.244, 9.244, 0.0], [0.0, 0.0, 26.908]], "elements": ["Br", "Br", "Br", "Br", "Br", "Br", "K", "K", "K", "K", "K", "K", "Br", "Br", "Br", "Br", "Br", "Br", "K", "K", "K", "K", "K", "K", "Br", "Br", "Br", "Br", "Br", "Br", "K", "K", "K", "K", "K", "K", "Al", "Al", "Al", "Al", "Al", "Al", "Al", "Al", "Al", "Al", "Ru", "Ru", "Ru", "Ru", "Ru", "Ru", "Ru", "Ru", "Ru", "Ru", "Al", "Al", "Al", "Al", "Al", "Al", "Al", "Al", "Al", "Al", "Ru", "Ru", "Ru", "Ru", "Ru", "Ru", "Ru", "Ru", "Ru", "Ru", "Al", "Al", "Al", "Al", "Al", "Al", "Al", "Al", "Al", "Al", "Ru", "Ru", "Ru", "Ru", "Ru", "Ru", "Ru", "Ru", "Ru", "Ru", "Al", "Al", "Al", "Al", "Al", "Al", "Al", "Al", "Al", "Al", "Ru", "Ru", "Ru", "Ru", "Ru", "Ru", "Ru", "Ru", "Ru", "Ru"], "positions_angstrom": [[-2.311, 6.929, 5.5], [-2.311, 11.551, 5.5], [-2.311, 16.173, 5.5], [-6.933, 11.551, 5.5], [2.312, 6.929, 5.5], [2.312, 11.551, 5.5], [0.002, 13.861, 5.517], [-4.62, 9.239, 5.517], [-4.62, 13.861, 5.517], [-4.62, 18.483, 5.517], [0.002, 4.617, 5.517], [0.002, 9.239, 5.517], [-4.622, 4.622, 8.8], [-4.622, 9.244, 8.8], [-4.622, 13.866, 8.8], [0.0, 0.0, 8.8], [0.0, 4.622, 8.8], [0.0, 9.244, 8.8], [-2.311, 6.933, 8.8], [-2.311, 11.555, 8.8], [-6.933, 6.933, 8.8], [-6.933, 11.555, 8.8], [2.311, 6.933, 8.8], [-2.311, 2.311, 8.8], [-2.459, 6.904, 12.224], [-2.018, 11.437, 12.19], [-2.599, 16.338, 12.173], [-6.79, 11.64, 12.227], [2.33, 6.706, 12.19], [2.29, 11.817, 12.173], [-4.76, 4.753, 11.979], [-4.626, 9.268, 12.116], [-4.479, 13.778, 11.983], [-9.375, 9.397, 12.065], [-0.005, 4.643, 11.976], [0.135, 9.14, 12.067], [2.556, 18.087, 15.209], [0.248, 13.468, 15.237], [1.097, 20.868, 15.207], [-1.118, 16.209, 15.206], [-4.896, 14.363, 15.237], [-2.583, 18.989, 15.208], [-6.174, 17.159, 15.197], [-3.912, 21.815, 15.217], [1.526, 10.674, 15.197], [3.891, 15.261, 15.215], [0.484, 8.345, 15.208], [2.8, 12.908, 15.045], [-1.0, 11.19, 15.014], [1.376, 15.787, 14.995], [-2.325, 13.918, 15.185], [-0.014, 18.539, 15.231], [-3.645, 16.641, 15.022], [-1.397, 21.285, 14.996], [-5.133, 19.489, 15.205], [-2.824, 24.166, 15.04], [-0.272, 9.795, 17.193], [2.072, 14.378, 17.146], [-1.63, 12.506, 17.198], [0.717, 17.097, 17.21], [-3.015, 15.326, 17.201], [-0.74, 19.98, 17.21], [-4.375, 18.04, 17.192], [-2.096, 22.699, 17.146], [-5.814, 20.883, 17.226], [-3.453, 25.436, 17.224], [3.243, 16.69, 17.231], [0.9, 12.067, 17.226], [1.811, 19.457, 17.236], [-0.47, 14.832, 17.24], [-4.176, 13.001, 17.24], [-1.836, 17.62, 17.236], [-5.547, 15.766, 17.226], [-3.267, 20.387, 17.231], [-6.946, 18.538, 17.236], [-4.634, 23.16, 17.23], [2.53, 18.076, 19.285], [0.219, 13.454, 19.285], [1.144, 20.85, 19.285], [-1.167, 16.228, 19.285], [-4.865, 14.379, 19.285], [-2.554, 19.001, 19.285], [-6.252, 17.152, 19.285], [-3.941, 21.774, 19.285], [1.606, 10.681, 19.285], [3.917, 15.303, 19.285], [0.45, 8.37, 19.285], [2.762, 12.992, 19.285], [-0.936, 11.143, 19.285], [1.375, 15.765, 19.285], [-2.323, 13.917, 19.285], [-0.012, 18.539, 19.285], [-3.709, 16.69, 19.285], [-1.398, 21.312, 19.285], [-5.096, 19.463, 19.285], [-2.785, 24.085, 19.285], [-0.243, 9.757, 21.39], [2.068, 14.379, 21.39], [-1.63, 12.53, 21.39], [0.682, 17.152, 21.39], [-3.016, 15.303, 21.39], [-0.705, 19.925, 21.39], [-4.403, 18.076, 21.39], [-2.092, 22.699, 21.39], [-5.789, 20.85, 21.39], [-3.478, 25.472, 21.39], [3.224, 16.69, 21.39], [0.913, 12.068, 21.39], [1.837, 19.463, 21.39], [-0.474, 14.841, 21.39], [-4.172, 12.992, 21.39], [-1.861, 17.614, 21.39], [-5.558, 15.765, 21.39], [-3.247, 20.388, 21.39], [-6.945, 18.539, 21.39], [-4.634, 23.161, 21.39]]}, "notes_on_the_results": {"warnings": ["The ceramic itself would cleave for less than the work of adhesion, at 0.37 J/m²."]}, "run_times": ["search of a film's placings with PET-MAD (116 atoms): 56 s on 16 vCPUs (AMD EPYC).", "r²SCAN+rVV10 relaxation of a slab, 5 runs (36 to 116 atoms): 20 to 128 s each on 16 vCPUs (AMD EPYC).", "r²SCAN+rVV10 levels of a slab (116 atoms): 70 s on 16 vCPUs (Intel Xeon)."]}